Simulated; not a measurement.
{"formula": "Ca3Au2Sb2", "space_group": "C2/m", "property": "Bader charges", "method": {"name": "r²SCAN+rVV10, with Bader's analysis of the density", "program": "our DFT code", "known_error": "In our tests on over 100 crystals, our DFT code's and VASP's mean charges of an element differed by 0.01 e in the median, and by about 0.3 e at most, in perchlorates, where our DFT code's match a calculation with all the electrons."}, "notes": ["A Bader charge is not an oxidation state: in a salt it's usually smaller, and in an alloy it also counts how the atoms share the space.", "Our own script averages the atoms' charges, and gives any maximum of the density on a bond between two like atoms of a non-metal or metalloid to those atoms.", "Electrons between the atoms, as in an electride, count as an atom's unless the density has a maximum there.", "The values leave out spin–orbit coupling."], "structure": {"cell": {"a": 11.222, "b": 4.519, "c": 7.604, "beta": 108.05}, "sites": [["Ca", "2a", 0, 0, 0], ["Ca", "4i", 0.1606, 0, 0.648], ["Au", "4i", 0.3219, 0, 0.0542], ["Sb", "4i", 0.4443, 0, 0.6727]], "relaxed_in": "r²SCAN+rVV10", "starting_structure": "a calculated one from the Alexandria database"}, "values": {"mean_charges_e": {"Ca": 1.41, "Au": -0.92, "Sb": -1.2}, "mean_basin_volumes_Å3": {"Ca": 14.5, "Au": 28.8, "Sb": 41.1}}, "ground_state": {"method": "r²SCAN+rVV10", "program": "our DFT code", "energy_above_hull_meV_per_atom": 59, "magnetic_order": "none"}, "run_times": {"this_property": ["Our DFT code, r²SCAN+rVV10 single point with Bader charges (7 atoms, 576 k-points): 13 s on 16 vCPUs (AMD EPYC)."]}}